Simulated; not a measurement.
{"formula": "BaCaSn6", "space_group": "P-6m2", "property": "orbital make-up of the electronic states", "method": {"name": "r²SCAN, with Löwdin's projections of the states", "program": "our DFT code", "known_error": "In our tests on 61 crystals, our DFT code and VASP agreed within 0.05 eV on a centre and 1 point on a share nine times in ten, but another choice of orbitals often changes a share by 10 to 60% of itself, and typically moves a centre by 0.1 eV, or by 0.3 for an early metal's d and 0.7 for a metal's p."}, "notes": ["Our DFT code projects the states on free atoms' orbitals, made orthogonal by Löwdin's method, and our own script averages over energy, so counts and shares are approximate.", "A shell's centre is the mean energy of the middle 80% of its filled states, over all its element's atoms, and its marks are the means around their 10% and 90% points. Its count includes its share of the bonds, so a formally empty shell has one too.", "Energies are from the Fermi level, and states are counted down to −17 eV. A shell may have gaps between its marks, so its centre is a mean and needn't be a level. Weight in a distant band can pull a mark far out, and the centre too.", "Densities of states are of both spins, and are converged to about 5%, except beside narrow peaks and in dips. Those at the Fermi level are averaged over about 0.1 eV, so beside a steep edge they take in its tail.", "The rest of the states lies in shells that aren't named, such as most elements' outer s, or in no orbital, as between the atoms. Most metals' empty p shells aren't projected on, so their neighbours' counts and shares take in part of that weight.", "The empty d shells of Ba and Ca are projected on for the shares, and not for the counts.", "The d shells of Ba and Ca are wide enough to take in part of the neighbours' states, so their weight at the Fermi level can be too high.", "These states are calculated without spin–orbit coupling, which would split Ba 5p and Sn 5p.", "The remaining notes are on the crystal's structure and ground state.", "r²SCAN puts grey tin, the reference for Sn, about 0.1 eV per atom too far below white tin, the metal (against the real difference in Mehl et al., arXiv:2010.07168). So a metal's formation energy can be about 0.1 eV too high for each Sn atom, as our fit to measured intermetallics also finds, with a wide scatter. That changes its energy above the hull only where elemental Sn is a competing phase."], "values": {"filled_shells": {"Ba 5p": {"electrons_per_atom": 5.9, "centre_eV": -13.93, "lower_mark_eV": -14.0, "upper_mark_eV": -13.1}, "Sn 5s": {"electrons_per_atom": 1.7, "centre_eV": -6.86, "lower_mark_eV": -10.0, "upper_mark_eV": -2.6}, "Sn 5p": {"electrons_per_atom": 2.7, "centre_eV": -2.83, "lower_mark_eV": -7.9, "upper_mark_eV": -0.6}}, "states_at_the_fermi_level_per_eV_per_atom": 0.38, "mean_states_per_eV_per_atom_in_ranges_from_the_fermi_level": {"−1.5 to 0 eV": 0.44, "−0.3 to 0 eV": 0.52, "0 to 0.3 eV": 0.43, "0 to 1.5 eV": 0.49}, "shares_at_the_fermi_level_percent": {"Sn 5p": 66, "Sn 5s": 12, "Ba 5d": 9, "Ca 3d": 8, "the rest": 5}, "states_at_the_fermi_level_per_eV_per_atom_of_its_element": {"Ba 5d": 0.26, "Ca 3d": 0.24, "Sn 5s": 0.061, "Sn 5p": 0.33}}, "structure": {"cell": {"a": 7.13, "c": 5.446}, "sites": [["Ba", "1a", 0, 0, 0], ["Ca", "1d", "1/3", "2/3", 0.5], ["Sn", "3j", 0.5197, 0.4803, 0], ["Sn", "3k", 0.8102, 0.1898, 0.5]], "relaxed_in": "r²SCAN", "starting_structure": "a calculated one from the Alexandria database"}, "ground_state": {"method": "r²SCAN", "program": "our DFT code", "energy_above_hull_meV_per_atom": 97, "magnetic_order": "none"}, "notes_on_the_results": {"notes": ["Within 1.5 eV of the Fermi level the density of states, per eV and atom and averaged over about 0.1 eV, is highest (0.64) at the upper end of that range. Within 1.5 eV of the Fermi level it is lowest (0.26) at −0.55 eV."]}, "run_times": {"this_property": ["Our DFT code, r²SCAN single point with density of states, 2 runs (8 atoms, 252 k-points, 1,452-point k-mesh for the density of states): 87 s to 2.6 min each on 4 vCPUs (Intel Xeon).", "Of these, the runs added for the analysis of the shells (methods run: r²SCAN) used 5.8 vCPU-minutes.", "Of these, the runs added for the analysis of the Fermi level (methods run: r²SCAN) used 10 vCPU-minutes.", "A calculation may also rest on runs that weren't added for it."]}}